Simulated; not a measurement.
{"formula": "Ag2HgSiSe4", "space_group": "I-42m", "property": "quasiparticle band gap", "method": {"name": "G₀W₀ from r²SCAN with the DFT code's correction for the incomplete basis, without phonons or spin–orbit coupling, but for the values that name the coupling", "program": "The DFT code, with the basis correction from", "known_error": "In our tests on 29 compounds of Ag, G₀W₀ from r²SCAN with the basis correction and the self-energy's diagonal alone missed 16 measured band gaps by 0.2 eV on average (by 7% in the median) and by 0.4 at worst, and was too wide in 4 and too narrow in 12. It lay from 0.27 eV below to 0.70 eV above the 13 measured optical gaps, which excitons can lower, and differed from them by 9% in the median. Spin–orbit coupling was included in those tests."}, "notes": ["For the gap with spin–orbit coupling, each band edge is moved as the coupling moves it in r²SCAN.", "Coordinates of k are in the reciprocal axes of the conventional cell."], "caution": "Some of these results are doubtful; see the notes after them.", "values": {"band_gap_eV": 0.99, "gap_type": "indirect, but nearly direct", "valence_top_at": "zone-boundary point k = (0.5, 0.5, 0.5)", "conduction_bottom_at": "Γ", "least_direct_gap_eV": 1.06, "least_direct_gap_at": "Γ", "numerical_error_eV": 0.26, "quasiparticle_weight_at_valence_top": 0.71, "quasiparticle_weight_at_conduction_bottom": 0.74, "gap_between_the_same_states_in_r²SCAN_eV": 0.34, "gap_between_the_same_states_with_bare_exchange_eV": 6.4, "band_gap_with_spin_orbit_eV": 0.99, "least_direct_gap_with_spin_orbit_eV": 1.01}, "structure": {"cell": {"a": 5.823, "c": 11.99}, "sites": [["Ag", "4d", 0, 0.5, 0.25], ["Hg", "2a", 0, 0, 0], ["Si", "2b", 0, 0, 0.5], ["Se", "8i", 0.2201, 0.2201, 0.3835]], "relaxed_in": "r²SCAN+rVV10", "starting_structure": "a calculated one, made by putting other elements into a structure from the Materials Project or the Crystallography Open Database and relaxing it with the learned potential PET-OMat"}, "ground_state": {"method": "r²SCAN+rVV10", "program": "dft", "energy_above_hull_meV_per_atom": 29, "band_gap_eV": 0.31, "band_gap_with_spin_orbit_eV": 0.31, "magnetic_order": "none"}, "notes_on_the_results": {"notes": ["G₀W₀ starts from r²SCAN without rVV10, whose gap on this structure is 0.34 eV.", "In r²SCAN+rVV10 the valence-band top is at the zone-boundary point k = (0.5, 0.5, 0), where G₀W₀'s band is too near its own top to tell which is higher.", "On 64 k-points, with the screening and the empty bands cut off at 100 eV, G₀W₀'s gap is an unconverged 0.76 eV between the final edge states. Extrapolating the mesh, from 32 and 64 points, changes that by +0.06 eV. The DFT code's own correction for the incomplete basis, taken from two further runs on that finer mesh, one without it and one with it and with the program's own choice of bands and screening cutoff, changes it by +0.17 eV. The numerical error is about ±0.26 eV, mostly from the basis. The basis's share of that error isn't measured for this crystal, but is taken as 40% of the correction, and at least 0.25 eV.", "The compact d levels of Ag converge very slowly with the basis in GW, so where they form a band edge, the gap rests on the DFT code's correction for that basis, and may be off by a few tenths of an eV.", "Spin–orbit coupling changes r²SCAN's gap by under 0.02 eV.", "With the coupling, r²SCAN's least direct gap is 0.37 eV. Its bands are taken not to be inverted, since the states on the gap's two sides don't exchange their weights on the elements.", "As is usual, this G₀W₀ takes only the self-energy's diagonal, and linearises the quasiparticle equation. The weights Z are from the runs without the basis correction.", "The DFT code gives the quasiparticle levels and their correction for the basis, and our own scripts extrapolate them in k-points and interpolate them onto a denser mesh of k-points."]}, "run_times": {"this_property": ["G₀W₀@r²SCAN quasiparticle energies with their ground state (8 atoms, 32 k-points, 525 bands, 100 eV screening cutoff): 43 s on 4 vCPUs (AMD EPYC).", "G₀W₀@r²SCAN quasiparticle energies with their ground state (8 atoms, 4×4×4 k-mesh, 525 bands, 100 eV screening cutoff): 32 s on 16 vCPUs (AMD EPYC).", "r²SCAN+rVV10 single point with band energies (8 atoms, 147 k-points, bands at 10 k-points): 13 s on 4 vCPUs (AMD EPYC).", "G₀W₀@r²SCAN quasiparticle energies without the basis correction, with their ground state (8 atoms, 4×4×4 k-mesh, 525 bands, 100 eV screening cutoff): 96 s on 4 vCPUs (Intel Xeon).", "G₀W₀@r²SCAN quasiparticle energies with the basis correction, with their ground state (8 atoms, 4×4×4 k-mesh, 334 bands, 100 eV screening cutoff): 92 s on 4 vCPUs (Intel Xeon).", "r²SCAN single point, 2 runs (8 atoms): 10 s (75 k-points) and 15 s (200 k-points) on 4 vCPUs (AMD EPYC).", "r²SCAN single point with band energies, 3 runs (8 atoms): from 9 s (75 k-points, bands at 8 k-points) to 26 s (147 k-points, bands at 71 k-points) on 4 vCPUs (AMD EPYC), summing to 49 s.", "r²SCAN+SOC single point with band energies (8 atoms, 75 k-points, with a search for the band edges over many further k-points): 22 s on 16 vCPUs (AMD EPYC).", "r²SCAN+SOC single point with band energies (8 atoms, 75 k-points, bands at 8 k-points): 24 s on 4 vCPUs (AMD EPYC).", "Together these used 37 vCPU-minutes."]}}